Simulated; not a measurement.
{"formula": "Fr3NpF7", "space_group": "Cm", "property": "relaxed structure and formation energy", "method": {"name": "r²SCAN+U (U = 1 eV on Np)", "program": "dft", "known_error": "On 18 oxides and halides of Np and Pu in our tests, each left out of the fit of its elements' energies, it missed measured formation enthalpies by 0.04 eV per atom on average, but, partly against estimated enthalpies, it put some halides 0.05 to 0.27 too low."}, "notes": ["DFT took every step of the relaxation. No distortion of lower symmetry was looked for, except any that an order of spins or orbitals brings, so the crystal may be unstable against one.", "The values with spin–orbit coupling rest on a further run, with no atom moved and the spins started along c. All the others leave it out.", "The hull is built from a list of measured and predicted phases of these elements, in the same method. Most of those were relaxed by a learned potential and then loosely by DFT, which in a few left the potential's cell as it was.", "The energies of the metals with a U, and of O₂, F₂ and Cl₂, each have a shift that is fitted to measured formation enthalpies.", "In our tests on halides, partly against estimated enthalpies, the method favoured trivalent Np too much, by up to 0.25 eV per atom, which bears on the energy above the hull.", "A label such as Fr1 counts that element's sites, in the structure's order.", "The formation energy is relative to bcc Fr (a calculated form, as the solid has never been made), Np's fitted energy and F₂'s fitted energy.", "Our list of phases has no other structure of this formula, so none was compared.", "Nearly all the compounds of Fr from which the hull is built are copies of like elements' compounds, so a missing competing phase is likelier than usual.", "The moments on neptunium are the spins alone, without the orbital moment, which opposes the spin and is usually as large or larger. The real moments on neptunium, and their order, may be quite different, or they may vanish.", "Francium and neptunium have no stable isotopes, so this crystal is radioactive.", "The formation energy isn't corrected for spin–orbit coupling.", "In our tests on NpO₂ and PuO₂, the gap in r²SCAN+U was 0.9 to 1.4 eV too narrow (against the measured gaps in McCleskey et al., J. Appl. Phys. 113, 013515, 2013).", "With spin–orbit coupling a gap in r²SCAN+U is usually too narrow, so it needn't be nearer the real one than the gap without.", "r²SCAN+U can choose the wrong magnetic order, or give one to a crystal that really has none."], "caution": "Some of these results are doubtful; see the notes after them.", "values": {"formation_energy_eV_per_atom": -3.432, "energy_above_hull_meV_per_atom": 0, "band_gap_eV": 2.76, "gap_is_direct": true, "least_direct_gap_eV": 2.76, "density_g_per_cm3": 6.09, "volume_Å3_per_atom": 25.76, "magnetic_order": "ferromagnetic", "kind_of_order_is_decided_in_this_method": false, "net_moment_μB_per_formula_unit": 3.0, "band_gap_with_spin_orbit_eV": 2.62, "dimensions_of_bonding": 3, "is_polar": true, "nearest_neighbours_Å": {"Np–F": 2.21, "Fr–F": 2.97}, "neighbours": {"Fr1": "7 F at 2.99 to 3.33 Å", "Fr2": "7 F at 2.97 to 3.24 Å", "Np": "7 F at 2.21 to 2.31 Å", "F1, F2, F3, F4 and F5": "1 Np at 2.21 to 2.31 Å and 3 Fr at 2.97 to 3.33 Å"}, "lowest_mixture_of_other_formulas": [{"formula": "Fr2NpF6", "space_group": "P-3m1", "share_of_atoms": 0.818, "formation_energy_eV_per_atom": -3.564, "structure_is_by_analogy": true}, {"formula": "FrF", "space_group": "Fm-3m", "share_of_atoms": 0.182, "formation_energy_eV_per_atom": -2.771, "structure_is_by_analogy": true}], "energy_above_that_mixture_meV_per_atom": -12}, "structure": {"cell": {"a": 9.615, "b": 9.138, "c": 7.788, "beta": 124.09}, "sites": [["Fr", "2a", 0, 0, 0], ["Fr", "4b", 0.0011, 0.2599, 0.4967], ["Np", "2a", 0.5426, 0, 0.0274], ["F", "2a", 0.3786, 0, 0.1443], ["F", "2a", 0.6317, 0, 0.8169], ["F", "2a", 0.8327, 0, 0.2301], ["F", "4b", 0.1286, 0.297, 0.2227], ["F", "4b", 0.3757, 0.1668, 0.7969]], "relaxed_in": "r²SCAN+U (U = 1 eV on Np)", "before_relaxation": {"source": "a guess, made by putting other elements into another crystal's structure, with its cell estimated from like compounds, by learned potentials and a fit to DFT's volumes", "space_group": "Cm", "cell": {"a": 9.601, "b": 9.168, "c": 7.762, "beta": 124.57}, "sites": [["Fr", "2a", 0, 0, 0], ["Fr", "4b", 0.0001, 0.263, 0.4977], ["Np", "2a", 0.5459, 0, 0.0317], ["F", "2a", 0.3791, 0, 0.1529], ["F", "2a", 0.6333, 0, 0.8123], ["F", "2a", 0.8393, 0, 0.2389], ["F", "4b", 0.1294, 0.2906, 0.2272], ["F", "4b", 0.3752, 0.1714, 0.7943]]}}, "notes_on_the_results": {"notes": ["The lowest orders that were compared lie within 1 meV per magnetic atom of each other, so in this method the crystal would order only below about 10 K, if at all, unless other pairs of spins couple more strongly.", "The relaxed crystal is itself among the listed phases, one built by analogy with a form of Cs₃NpF₇.", "The magnetic order is undecided, since the lowest states are too close to rank with confidence.", "Occupations of the f shells' natural orbitals, out of 1 for each spin, with U = 1 eV on Np: Np, majority 1.00, 0.99 × 2, 0.11, 0.08 × 2, 0.03 and minority 0.09, 0.07, 0.06, 0.03 × 4. These 5f orbitals are found without spin–orbit coupling, which would mix them, so the real states are combinations of them.", "The electrons with a U may settle in several states, and this is the lowest that a search found in this cell.", "The band gap is direct, at the zone-boundary point k = (0, 0, 0.5). Both edges of the gap belong to the majority spin. Here k is in the reciprocal axes of the conventional cell."]}, "run_times": {"relaxation_and_ground_state": ["r²SCAN+U single point, 11 runs: from 31 s (11 atoms, 16 k-points, spin-polarised, light settings) to 2.4 min (11 atoms, 32 k-points, spin-polarised) on 4 vCPUs (Intel Xeon), summing to 13 min.", "r²SCAN+U single point, 4 runs (spin-polarised): from 35 s (22 atoms, 24 k-points, light settings) to 1.8 min (22 atoms, 64 k-points) on 16 vCPUs (Intel Xeon), summing to 3.9 min.", "r²SCAN+U search for the lowest filling of the orbitals, 2 runs (11 atoms, 12 k-points, spin-polarised, light settings): 39 s to 4.6 min each on 4 vCPUs (Intel Xeon).", "r²SCAN+U relaxation (11 atoms, 32 k-points, spin-polarised, 6 steps): 2.1 min on 16 vCPUs (Intel Xeon).", "r²SCAN+U single point with band energies, 2 runs (11 atoms, 128 k-points, spin-polarised): 45 s (bands at 89 k-points) and 2.2 min (bands at 56 k-points) on 16 vCPUs.", "r²SCAN+U single point with band energies (11 atoms, 24 k-points, bands at 18 k-points, spin-polarised): 1.8 min on 4 vCPUs (Intel Xeon).", "r²SCAN+U+SOC single point with band energies, 2 runs (11 atoms, 24 k-points): 88 s (bands at 18 k-points) and 6.2 min (with a search for the band edges over many further k-points) on 16 vCPUs.", "Together these used 5.8 vCPU-hours."]}}